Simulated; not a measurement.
{"formula": "Cu2ZnSiSe4", "space_group": "Pmn2_1", "property": "core-level binding energy in X-ray photoemission", "of": {"line": "Zn 2p3/2"}, "method": {"name": "HSE06 without the valence electrons' spin–orbit coupling, with a core electron taken out of one atom in a supercell of 32 atoms, and the valence electrons relaxed (ΔSCF)", "program": "dft", "known_error": "In our tests without moments, this calculation in HSE06 put 15 measured lines of elements past Ti too low by 0.4 to 2.8 eV, so only differences between one element's crystals should be set against measurements."}, "notes": ["The hole leaves the supercell charged. The DFT code adds 0.30 eV for its periodic images, with the electrons' permittivity of 7.7 to 8.3 that it gives in r²SCAN.", "Counted from the valence band's top, an energy tells as much of that top as of the atom's charge, and a spectrum that is counted from the Fermi level would lie higher.", "The energies are the calculation's own, with no measured line to set their scale. In the supercell, the DFT code's search for a lower state of the electrons was off. Satellites, vibrations and surfaces are left out.", "The remaining notes are on the crystal's structure and ground state.", "r²SCAN puts Cu's and Ag's filled d levels too high, so such a compound's gap is typically 0.6 to 1.1 eV too narrow, and can close."], "structure": {"cell": {"a": 7.738, "b": 6.772, "c": 6.452}, "sites": [["Cu", "4b", 0.2478, 0.1732, 0], ["Zn", "2a", 0, 0.3484, 0.4899], ["Si", "2a", 0, 0.6688, 0.99], ["Se", "2a", 0, 0.3494, 0.8726], ["Se", "2a", 0, 0.6813, 0.3472], ["Se", "4b", 0.2399, 0.8369, 0.8704]], "relaxed_in": "r²SCAN", "starting_structure": "a calculated one from the Materials Project"}, "values": {"binding_energy_from_the_valence_band_top_eV": 1019.08, "counted_from": "the valence band's top"}, "ground_state": {"method": "r²SCAN", "program": "dft", "energy_above_hull_meV_per_atom": 4, "magnetic_order": "none"}, "notes_on_the_results": {"notes": ["The same calculation in plain r²SCAN gives 1024.90 eV. Part of that difference is the core's own, and alike in all of the element's crystals."]}, "run_times": {"this_property": ["HSE06 single point (16 atoms, 32 k-points): 1.8 min on 16 vCPUs (AMD EPYC).", "r²SCAN DFPT permittivity and Born charges with their ground state (16 atoms, 96 k-points, 1,440-point k-mesh for the field's response in a reduced basis): 8.5 min on 16 vCPUs (AMD EPYC).", "pydefect, image-charge correction: 2 s on 4 vCPUs (Intel Xeon).", "HSE06 ΔSCF core-level binding energy from a ground state and a spin-polarised core-hole run (32 atoms, 16 k-points): 11 min on 32 vCPUs (AMD EPYC).", "r²SCAN single point (16 atoms, 32 k-points): 29 s on 4 vCPUs (AMD EPYC).", "r²SCAN ΔSCF core-level binding energy from a ground state and a spin-polarised core-hole run (32 atoms, 16 k-points): 58 s on 16 vCPUs (AMD EPYC).", "Together these used 9.2 vCPU-hours."]}}